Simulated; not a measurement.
{"formula": "Ca2Pt4CuGe3", "space_group": "P-4m2", "property": "Bader charges", "method": {"name": "r²SCAN, with Bader's analysis of the density", "program": "our DFT code", "known_error": "In our tests on over 100 crystals, our DFT code's and VASP's mean charges of an element differed by 0.01 e in the median, and by about 0.3 e at most, in perchlorates, where our DFT code's match a calculation with all the electrons."}, "notes": ["Sites are numbered by element in the order of the structure's list, and are given only where an element's atoms differ by 0.05 e or more.", "A Bader charge is not an oxidation state: in a salt it's usually smaller, and in an alloy it also counts how the atoms share the space.", "Our own script averages the atoms' charges, and gives any maximum of the density on a bond between two like atoms of a non-metal or metalloid to those atoms.", "Electrons between the atoms, as in an electride, count as an atom's unless the density has a maximum there.", "The values leave out spin–orbit coupling."], "structure": {"cell": {"a": 4.163, "c": 10.534}, "sites": [["Ca", "2g", 0, 0.5, 0.257], ["Pt", "1a", 0, 0, 0], ["Pt", "1b", 0.5, 0.5, 0], ["Pt", "2g", 0, 0.5, 0.6348], ["Cu", "1c", 0.5, 0.5, 0.5], ["Ge", "1d", 0, 0, 0.5], ["Ge", "2g", 0, 0.5, 0.8643]], "relaxed_in": "r²SCAN", "starting_structure": "a calculated one from the Alexandria database"}, "values": {"mean_charges_e": {"Ca": 1.46, "Pt": -1.02, "Cu": 0.17, "Ge": 0.33}, "charges_of_unlike_sites_e": {"Pt1": -0.79, "Pt2": -0.8, "Pt3": -1.25, "Ge1": 0.3, "Ge2": 0.35}, "mean_basin_volumes_Å3": {"Ca": 13.3, "Pt": 23.6, "Cu": 13.3, "Ge": 16.0}}, "ground_state": {"method": "r²SCAN", "program": "our DFT code", "energy_above_hull_meV_per_atom": 4, "magnetic_order": "none"}, "run_times": {"this_property": ["Our DFT code, r²SCAN single point with Bader charges (10 atoms, 486 k-points): 57 s on 4 vCPUs (AMD EPYC)."]}}